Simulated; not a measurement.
{"formula": "Ca2GaMoO6", "space_group": "P2_1/c", "property": "magnetic ordering temperature, exchange couplings and magnons", "method": {"name": "r²SCAN+U (U = 2.7 eV on Mo) fit to collinear orders' energies, with a classical Monte Carlo", "program": "The DFT code and UppASD 6.0.2", "known_error": "On oxides and fluorides with a U it was mostly too low, and came within a quarter of the measured ordering temperature for 7 of 9 in our first test but only 1 of 11 in a second, where it gave 0.1 to 2 times the measured one, and it was far too high for a ferromagnetic iodide."}, "notes": ["The couplings are from the energies of collinear orders, with the relaxed crystal held. 18 runs were made, in cells of up to 40 atoms. The k-meshes have 18 to 36 points.", "The Curie–Weiss temperature is much rougher than an ordering temperature, and can have the wrong sign where couplings compete.", "A coupling's neighbours are the number of such pairs that an atom of its first site has, on average.", "With the same couplings, quantum spins S would have mean-field and Curie–Weiss temperatures (S + 1)/S times as large as these classical ones.", "With a U the couplings and magnons may still be too strong. Classical spins order too low, which can hide that in the temperature.", "The remaining notes are on the crystal's structure and ground state.", "The gap in r²SCAN+U may be too narrow, but a U on Mo or W can also open a gap in a crystal that is really a metal.", "r²SCAN+U can choose the wrong magnetic order, or give one to a crystal that really has none.", "A U can give moments to a compound with one d electron that really has none, as it does the metal SrVO₃, and VO₂, whose ions really pair."], "structure": {"cell": {"a": 5.38, "b": 5.474, "c": 9.424, "beta": 125.3}, "sites": [["Ca", "4e", 0.2562, 0.0472, 0.7467], ["Ga", "2a", 0, 0, 0], ["Mo", "2d", 0.5, 0, 0.5], ["O", "4e", 0.1617, 0.0236, 0.2466], ["O", "4e", 0.2493, 0.7101, 0.0469], ["O", "4e", 0.3453, 0.2156, 0.0412]], "relaxed_in": "r²SCAN+U (U = 2.7 eV on Mo)", "starting_structure": "a calculated one from the Alexandria database"}, "values": {"curie_temperature_K": 15, "mean_field_temperature_K": 20, "curie_weiss_temperature_K": 20, "model_keeps_the_order": true, "magnon_bandwidth_meV": 17, "spin_wave_stiffness_meV_Å2": 46, "exchange_stiffness_pJ_per_m": 0.16, "mean_spins_with_what_they_induce_μB": {"Mo": 1.0}, "chief_couplings": [{"pair": "Mo–Mo", "distance_Å": 5.38, "neighbours": 2, "J_meV": 0.4}, {"pair": "Mo–Mo", "distance_Å": 5.42, "neighbours": 4, "J_meV": 0.23}, {"pair": "Mo–Mo", "distance_Å": 5.45, "neighbours": 4, "J_meV": 0.82}, {"pair": "Mo–Mo", "distance_Å": 5.47, "neighbours": 2, "J_meV": 0.06}]}, "ground_state": {"method": "r²SCAN+U", "program": "dft", "energy_above_hull_meV_per_atom": 26, "magnetic_order": "ferromagnetic"}, "notes_on_the_results": {"notes": ["They are fitted to E = −Σ J e·e over pairs of unit vectors, so a positive J favours parallel spins. There are 7 couplings, out to 9.3 Å, which take in those of longer bonds. Of the couplings, 3 are too small to tell from none, and taken as none. The fit has no separate term for 2 bonds within that reach, the shortest at 7.67 Å, so their couplings are either missing or taken in by others. The fit misses the energies by 0.03 meV per spin, where those energies span 4.2 meV per spin.", "All of one atom's couplings add up to: Mo +5.11 meV.", "In the model this order is stable against every small turn, so no spiral, canting or other order lies lower.", "The magnons are from linear spin-wave theory without anisotropy. Their stiffness is the geometric mean of three principal values that run from 32 to 83 meV Å²."]}, "run_times": {"this_property": ["r²SCAN+U single point, 17 runs (spin-polarised): from 14 s (20 atoms, 36 k-points) to 24 s (40 atoms, 24 k-points) on 16 vCPUs (AMD EPYC), summing to 4.9 min.", "r²SCAN+U single point (20 atoms, 36 k-points, spin-polarised): 19 s on 4 vCPUs (AMD EPYC).", "UppASD, classical Heisenberg Monte Carlo temperature scan with the model's ground state and spin waves (2 spins and 12 couplings per cell, supercells of some thousands of spins): 25 s on 16 vCPUs (AMD EPYC).", "Together these used 86 vCPU-minutes."]}}